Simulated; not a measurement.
{"formula": "Nb2PdGa3", "space_group": "P6_3/mmc", "property": "orbital make-up of the electronic states", "method": {"name": "r²SCAN, with Löwdin's projections of the states", "program": "our DFT code", "known_error": "In our tests on 61 crystals, our DFT code and VASP agreed within 0.05 eV on a centre and 1 point on a share nine times in ten, but another choice of orbitals often changes a share by 10 to 60% of itself, and typically moves a centre by 0.1 eV, or by 0.3 for an early metal's d and 0.7 for a metal's p."}, "notes": ["Our DFT code projects the states on free atoms' orbitals, made orthogonal by Löwdin's method, and our own script averages over energy, so counts and shares are approximate.", "A shell's centre is the mean energy of the middle 80% of its filled states, over all its element's atoms, and its marks are the means around their 10% and 90% points. Its count includes its share of the bonds, so a formally empty shell has one too.", "Energies are from the Fermi level, and states are counted down to −12 eV, or −17 for Nb 4d, Ga 4s and Ga 4p. A shell may have gaps between its marks, so its centre is a mean and needn't be a level. Weight in a distant band can pull a mark far out, and the centre too.", "Densities of states are of both spins, and are converged to about 5%, except beside narrow peaks and in dips. Those at the Fermi level are averaged over about 0.1 eV, so beside a steep edge they take in its tail.", "The rest of the states lies in shells that aren't named, such as most elements' outer s, or in no orbital, as between the atoms. Most metals' empty p shells aren't projected on, so their neighbours' counts and shares take in part of that weight."], "values": {"filled_shells": {"Nb 4d": {"electrons_per_atom": 4.3, "centre_eV": -1.91, "lower_mark_eV": -5.4, "upper_mark_eV": -0.5}, "Pd 4d": {"electrons_per_atom": 9.2, "centre_eV": -4.05, "lower_mark_eV": -5.6, "upper_mark_eV": -2.0}, "Ga 4s": {"electrons_per_atom": 0.9, "centre_eV": -7.67, "lower_mark_eV": -10.5, "upper_mark_eV": -3.0}, "Ga 4p": {"electrons_per_atom": 2.3, "centre_eV": -4.03, "lower_mark_eV": -8.7, "upper_mark_eV": -1.1}}, "states_at_the_fermi_level_per_eV_per_atom": 0.27, "mean_states_per_eV_per_atom_in_ranges_from_the_fermi_level": {"−1.5 to 0 eV": 0.7, "−0.3 to 0 eV": 0.29, "0 to 0.3 eV": 0.34, "0 to 1.5 eV": 0.33}, "shares_at_the_fermi_level_percent": {"Nb 4d": 66, "Ga 4p": 18, "Pd 4d": 11, "Ga 4s": 2, "the rest": 4}, "states_at_the_fermi_level_per_eV_per_atom_of_its_element": {"Nb 4d": 0.53, "Pd 4d": 0.17, "Ga 4s": 0.008, "Ga 4p": 0.094}}, "structure": {"cell": {"a": 5.171, "c": 7.988}, "sites": [["Nb", "4f", "1/3", "2/3", 0.0726], ["Pd", "2a", 0, 0, 0], ["Ga", "6h", 0.8274, 0.6548, 0.25]], "relaxed_in": "r²SCAN", "starting_structure": "a calculated one from the Alexandria database"}, "ground_state": {"method": "r²SCAN", "program": "our DFT code", "energy_above_hull_meV_per_atom": 0, "magnetic_order": "none"}, "notes_on_the_results": {"notes": ["Within 1.5 eV of the Fermi level the density of states, per eV and atom and averaged over about 0.1 eV, is highest (0.94) at −1.25 eV. It stays above half of that from −2.63 to −0.38 eV, which reaches beyond those 1.5 eV. Within 1.5 eV of the Fermi level it is lowest (0.21) at +0.60 eV."]}, "run_times": {"this_property": ["Our DFT code, r²SCAN single point with density of states (12 atoms, 320 k-points, 2,025-point k-mesh for the density of states): 13 s on 16 vCPUs (AMD EPYC)."]}}